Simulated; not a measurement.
{"formula": "Cs2YbFe(CN)6", "space_group": "Fm-3m", "property": "spin–orbit splittings at the band edges", "method": {"name": "r²SCAN with spin–orbit coupling", "program": "dft", "known_error": "In our tests on 11 semiconductors with no atom heavier than tellurium, r²SCAN's split-off energies were typically 5% under the measured ones (in Carrier and Wei, arXiv:cond-mat/0403409), while its gaps are usually too narrow, and its spin splittings have had only one test against measurement (Sakano et al., arXiv:1205.3005)."}, "notes": ["The bands, and so the gap, were made self-consistent with spin–orbit coupling, with no atom moved.", "The crystal has an inversion, which with time reversal keeps every level twofold, so no band's spins are split.", "The remaining notes are on the crystal's structure and ground state.", "r²SCAN binds trivalent Yb too weakly, by about 0.6 eV for each Yb atom beyond its usual error, and divalent YbCl₂ by 0.4, in our tests against measurement.", "r²SCAN puts ytterbium's filled 4f states too high, so the real gap may be much wider than r²SCAN's.", "With spin–orbit coupling a gap in r²SCAN is usually too narrow, so it needn't be nearer the real one than the gap without."], "values": {"r²SCAN_gap_without_the_coupling_eV": 0.97, "r²SCAN_gap_with_the_coupling_eV": 0.55, "valence_top_at": "L", "conduction_bottom_at": "Γ", "valence_spin_splitting_meV": 0, "valence_spin_splitting_coefficient_α_eV_Å": 0, "conduction_split_off_energy_eV": 0.061, "conduction_spin_splitting_meV": 0, "conduction_spin_splitting_coefficient_α_eV_Å": 0}, "structure": {"cell": {"a": 10.825}, "sites": [["Cs", "8c", 0.25, 0.25, 0.25], ["Yb", "4a", 0, 0, 0], ["Fe", "4b", 0.5, 0.5, 0.5], ["C", "24e", 0.327, 0, 0], ["N", "24e", 0.2188, 0, 0]], "relaxed_in": "r²SCAN", "starting_structure": "a calculated one from the Open Quantum Materials Database"}, "ground_state": {"method": "r²SCAN", "program": "dft", "energy_above_hull_meV_per_atom": 0, "magnetic_order": "none"}, "notes_on_the_results": {"notes": ["Without the coupling, the conduction edge at Γ is a threefold level. With it, the edge there is fourfold, counting spins, and a twofold level lies 61 meV higher, which is the split-off energy.", "Without the coupling, the valence edge isn't a threefold level that lies clear of the other bands, so it gets no split-off energy."]}, "run_times": {"this_property": ["r²SCAN+SOC single point with band energies (16 atoms, 4×4×4 k-mesh, with a search for the band edges over many further k-points): 13 s on 16 vCPUs (Intel Xeon)."]}}